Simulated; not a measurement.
{"material": "amorphous SiO₂/largely crystalline HfO₂ with an oxide layer of 50% Sc and 50% W", "family": "dipole layers between amorphous silica and largely crystalline hafnia", "design": {"dopant": "W", "codopant": "Sc", "share": 50}, "added_cations_1e14_per_cm2": {"Sc": 3.63, "W": 3.63}, "method": "Learned potentials made this structure. NEP89 quenched the two films, and PET-MAD relaxed them, and then, with every mass set to 25 u, melted the middle of the stack at 5000 K, held it at 3200 K for 4.5 ps, cooled it to 1400 K in 9 ps and then to 100 K, and relaxed it. r²SCAN at 500 eV (PAW, Γ point, dipole correction) then relaxed it for up to 12 steps, towards 0.12 eV/Å. Atoms tagged 0 stayed where the potentials put them, and those tagged 2 moved as one body. The undoped stacks' and crystalline oxides' values were calculated beforehand in the DFT code, with the same PAW files. A threshold shift is the vacuum step of a blank, which is the same stack with a layer of HfO₂, less this stack's.", "check_against_measurements": "This method missed its check: for six elements, differences between mean shifts were 0.32 V off, where 0.25 was allowed and predicting no change gives 0.44. That supports a large change's direction, and not its size. The other quantities are unchecked. Measured with Sc alone, in other stacks: −0.05 V for a whole film of its oxide, with fixed charge taken out (Adachi et al., ECS Transactions 11(4), 157, 2007). No measured shift was compared for W.", "limits": "There is no silicon channel, gate metal or fixed charge, and the layer was put at the interface by hand. The potentials have no explicit long-range electrostatics. PET-MAD's energies favour large dipoles more than r²SCAN's do, so it probably exaggerates differences between layers. The slab's free faces can set its gap. The melt's height is fixed by an assumed volume for each oxide, which the added thickness mostly repeats.", "note": "This is one small glass. Its step scatters from glass to glass by 0.6 to 1.2 V, depending on the layer, so only the mean of many is a prediction. A state's shares are as the DFT code divides it among the atoms, and another division would give other shares.", "zero_of_the_shifts": "The blank only adds HfO₂ to HfO₂, which should shift nothing, yet its vacuum step lies 0.26 ± 0.05 V from that of the stack with no layer, for an unknown cause. So the zero of these shifts is unsure by about that much, and those from the blank were mostly more negative than the measured ones. This layer's mean shift is negative from the blank and positive from the stack with no layer, so the calculation doesn't show which way it moves a threshold.", "threshold_shift_of_all_cells_V": {"mean": -0.121, "standard_error": 0.074, "cells": 128, "mean_from_the_stack_with_no_layer": 0.144}, "r2SCAN": {"vacuum_step_hafnia_less_silica_eV": -1.196, "slab_gap_eV": 3.344, "highest_filled_state_shares": {"Si": 0.0, "O": 0.95, "Hf": 0.04, "Sc": 0.0, "W": 0.0}, "lowest_empty_state_shares": {"Si": 0.01, "O": 0.38, "Hf": 0.02, "Sc": 0.05, "W": 0.54}, "threshold_shift_V": -0.669, "largest_force_left_eV_per_angstrom": 0.105, "dopants": {"Sc": {"effective_coordination_number": 4.47, "oxygen_bond_angstrom": 2.041, "share_of_its_oxygens_on_Si": 0.42, "share_of_its_oxygens_on_Hf": 0.47}, "W": {"effective_coordination_number": 4.5, "oxygen_bond_angstrom": 1.83, "share_of_its_oxygens_on_Si": 0.32, "share_of_its_oxygens_on_Hf": 0.42}}, "Si_O_Si_bridges": 41, "oxygens_on_one_Si": 14, "O_O_bonds": 0}, "structure_from_the_learned_potentials": {"cell_angstrom": [10.5, 10.5, 30.0], "elements": "Si O O O O Si O Si O O O O O O O O Si O O O O Si Si O Si Si Si Si O O O O O O O O O Si O O O Si Si O O O Si O Si Si Si Si O O Si O O O O O O O Si Si O O Si Si O Si O O O O O O O Hf O O O O O O Hf Hf Hf Hf Hf Hf Hf O O Hf Hf Hf Hf Hf Hf Hf Hf Hf Hf O O O O O Hf O O O Hf O O Hf O O O O O O O O O O O O O Hf O O Hf O O O O O Hf O O O O O O O O O O O Sc O W W Sc O O O O O W O W O O O Sc Sc O O", "tags": "00000110011001011111111110001000100000011011111001110100100101001111111022111212111212111222212111111221221221112122111222122212221122221112211211111111111111111111111111", "positions_angstrom": [[9.438, 1.567, 7.417], [3.667, 6.087, 7.576], [10.252, 8.343, 5.796], [7.912, 2.169, 7.57], [0.241, 3.894, 8.698], [3.342, 3.611, 14.064], [2.115, 9.736, 14.262], [0.986, 3.529, 7.324], [6.335, 0.138, 7.331], [5.237, 8.01, 11.402], [4.598, 9.364, 13.458], [3.45, 8.221, 9.099], [4.907, 9.695, 5.439], [9.606, 4.333, 10.927], [9.073, 8.654, 8.296], [1.638, 7.988, 12.286], [0.615, 7.002, 11.526], [5.782, 2.876, 11.367], [1.096, 6.024, 10.298], [0.034, 5.973, 12.651], [6.493, 4.519, 15.693], [5.454, 9.481, 12.065], [5.906, 4.103, 12.381], [3.158, 5.082, 16.759], [10.363, 5.092, 9.686], [6.342, 1.71, 7.686], [2.511, 9.424, 8.509], [1.383, 8.343, 6.0], [8.506, 5.686, 14.797], [2.467, 2.821, 7.447], [5.47, 8.047, 7.38], [5.261, 2.635, 6.87], [4.492, 4.292, 13.159], [9.355, 0.16, 6.636], [1.267, 4.969, 6.65], [10.402, 2.577, 6.561], [9.43, 6.233, 9.036], [3.481, 10.419, 5.851], [10.253, 1.352, 8.811], [1.644, 10.181, 9.623], [5.344, 6.336, 9.447], [2.72, 5.62, 6.33], [2.161, 2.413, 11.736], [6.343, 5.522, 11.711], [5.675, 1.734, 9.172], [3.289, 7.54, 15.741], [10.439, 4.388, 12.332], [7.583, 8.795, 6.051], [6.082, 9.27, 6.516], [4.929, 1.756, 10.589], [0.652, 10.332, 17.353], [8.959, 7.663, 9.574], [2.229, 6.995, 5.566], [9.539, 10.435, 10.718], [9.071, 9.065, 6.707], [2.196, 9.582, 5.281], [9.712, 3.608, 13.554], [1.453, 8.596, 7.606], [3.56, 4.339, 5.663], [10.123, 8.958, 13.672], [3.37, 10.364, 7.491], [9.91, 7.935, 10.894], [4.518, 7.212, 8.388], [3.714, 2.834, 6.35], [7.497, 7.54, 10.236], [2.76, 2.222, 13.295], [1.17, 8.543, 13.786], [6.134, 6.835, 10.762], [0.986, 1.423, 11.318], [0.342, 0.564, 10.085], [3.379, 2.32, 10.672], [3.457, 1.497, 5.42], [0.378, 9.914, 22.693], [3.882, 2.14, 22.901], [1.138, 7.201, 14.731], [5.128, 0.421, 19.515], [5.568, 8.739, 21.084], [7.381, 0.667, 24.281], [5.641, 3.354, 21.09], [7.377, 9.913, 22.694], [10.412, 9.253, 16.322], [7.392, 3.618, 18.952], [2.268, 3.615, 21.026], [5.629, 7.074, 24.712], [7.506, 4.838, 20.554], [3.88, 0.666, 24.28], [6.974, 6.568, 16.052], [7.353, 9.769, 20.46], [4.931, 3.947, 16.904], [2.129, 8.505, 23.177], [9.13, 3.258, 23.197], [9.128, 4.632, 24.666], [2.13, 1.817, 24.717], [1.986, 7.526, 19.294], [5.63, 8.504, 23.177], [0.513, 0.001, 20.605], [0.377, 3.977, 20.48], [5.934, 2.268, 19.338], [5.371, 7.288, 19.045], [4.013, 4.624, 20.574], [3.777, 9.888, 20.579], [7.378, 5.924, 24.291], [3.879, 5.924, 24.291], [10.183, 3.961, 18.591], [9.128, 7.073, 24.712], [5.628, 9.878, 24.644], [1.434, 3.842, 11.943], [2.127, 4.632, 24.666], [5.63, 3.256, 23.198], [0.876, 9.514, 18.789], [2.258, 4.763, 14.392], [7.644, 10.432, 16.66], [0.379, 5.923, 24.29], [5.771, 5.932, 20.5], [3.877, 4.664, 22.712], [0.38, 0.667, 24.28], [9.044, 3.597, 21.175], [0.805, 5.96, 19.882], [10.444, 1.785, 20.02], [0.378, 4.665, 22.71], [5.629, 4.632, 24.665], [7.38, 4.666, 22.711], [2.066, 8.605, 21.026], [0.38, 2.142, 22.901], [9.132, 9.877, 24.645], [2.128, 7.073, 24.71], [7.637, 1.022, 19.54], [3.879, 7.388, 22.895], [0.378, 7.387, 22.893], [9.13, 8.503, 23.177], [1.21, 6.974, 17.493], [2.351, 0.704, 20.719], [2.131, 3.256, 23.197], [9.13, 1.816, 24.719], [7.379, 7.387, 22.894], [7.381, 2.142, 22.902], [4.58, 10.246, 15.864], [10.012, 0.945, 17.415], [9.957, 5.912, 18.166], [5.632, 1.816, 24.719], [2.13, 9.879, 24.645], [5.688, 2.026, 17.356], [9.196, 9.236, 20.913], [3.874, 9.912, 22.692], [6.992, 9.704, 12.326], [5.63, 7.077, 14.437], [3.882, 2.876, 15.406], [4.856, 0.255, 11.22], [7.029, 3.499, 13.39], [3.773, 8.64, 18.898], [2.991, 0.739, 15.168], [8.505, 6.774, 17.211], [1.775, 5.903, 15.884], [8.236, 3.952, 14.739], [8.886, 9.847, 12.404], [8.693, 6.098, 19.775], [5.674, 5.91, 17.605], [5.781, 8.296, 16.628], [7.905, 8.356, 14.999], [4.384, 3.632, 18.869], [4.648, 8.422, 15.102], [6.771, 8.772, 18.842], [8.811, 9.772, 15.487], [2.013, 0.449, 16.787], [8.737, 0.5, 14.194], [8.627, 3.042, 16.177], [9.066, 2.255, 18.461], [5.827, 10.278, 17.486], [3.49, 6.254, 19.554], [0.298, 5.029, 16.27]]}, "structure_after_r2SCAN": {"cell_angstrom": [10.5, 10.5, 30.0], "elements": "Si O O O O Si O Si O O O O O O O O Si O O O O Si Si O Si Si Si Si O O O O O O O O O Si O O O Si Si O O O Si O Si Si Si Si O O Si O O O O O O O Si Si O O Si Si O Si O O O O O O O Hf O O O O O O Hf Hf Hf Hf Hf Hf Hf O O Hf Hf Hf Hf Hf Hf Hf Hf Hf Hf O O O O O Hf O O O Hf O O Hf O O O O O O O O O O O O O Hf O O Hf O O O O O Hf O O O O O O O O O O O Sc O W W Sc O O O O O W O W O O O Sc Sc O O", "tags": "00000110011001011111111110001000100000011011111001110100100101001111111022111212111212111222212111111221221221112122111222122212221122221112211211111111111111111111111111", "positions_angstrom": [[9.438, 1.567, 7.417], [3.667, 6.087, 7.576], [10.252, 8.343, 5.796], [7.912, 2.169, 7.57], [0.241, 3.894, 8.698], [3.742, 3.777, 14.139], [2.447, 10.04, 14.072], [0.986, 3.529, 7.324], [6.335, 0.138, 7.331], [5.369, 8.081, 11.527], [4.999, 9.548, 13.639], [3.45, 8.221, 9.099], [4.907, 9.695, 5.439], [9.873, 4.432, 11.01], [9.073, 8.654, 8.296], [1.807, 8.237, 12.109], [0.791, 7.182, 11.427], [6.205, 2.873, 11.442], [1.187, 6.17, 10.18], [0.347, 6.176, 12.628], [7.002, 4.726, 15.739], [5.717, 9.548, 12.157], [6.294, 4.167, 12.393], [3.728, 5.381, 16.79], [10.46, 5.156, 9.669], [6.342, 1.71, 7.686], [2.511, 9.424, 8.509], [1.383, 8.343, 6.0], [9.037, 5.892, 14.856], [2.467, 2.821, 7.447], [5.47, 8.047, 7.38], [5.261, 2.635, 6.87], [4.883, 4.355, 13.165], [9.355, 0.16, 6.636], [1.267, 4.969, 6.65], [10.402, 2.577, 6.561], [9.43, 6.233, 9.036], [3.481, 10.419, 5.851], [10.253, 1.352, 8.811], [1.714, 10.249, 9.618], [5.34, 6.411, 9.509], [2.72, 5.62, 6.33], [2.468, 2.63, 11.774], [6.58, 5.59, 11.653], [5.792, 1.768, 9.204], [3.806, 7.909, 15.916], [10.8, 4.583, 12.347], [7.583, 8.795, 6.051], [6.082, 9.27, 6.516], [5.228, 1.832, 10.694], [1.217, 10.689, 17.456], [8.997, 7.68, 9.574], [2.229, 6.995, 5.566], [9.84, 10.656, 10.963], [9.071, 9.065, 6.707], [2.196, 9.582, 5.281], [10.177, 3.79, 13.606], [1.453, 8.596, 7.606], [3.56, 4.339, 5.663], [10.486, 9.08, 13.795], [3.37, 10.364, 7.491], [9.979, 8.022, 10.86], [4.518, 7.212, 8.388], [3.714, 2.834, 6.35], [7.527, 7.631, 10.195], [3.036, 2.435, 13.366], [1.564, 8.773, 13.675], [6.206, 6.91, 10.781], [1.299, 1.735, 11.159], [0.518, 0.752, 10.11], [3.742, 2.501, 10.799], [3.457, 1.497, 5.42], [1.194, 10.469, 22.833], [4.699, 2.696, 23.041], [1.797, 7.465, 14.642], [5.888, 0.882, 19.636], [6.368, 9.283, 21.265], [8.198, 1.223, 24.422], [6.438, 3.86, 21.206], [8.193, 10.469, 22.834], [10.869, 9.658, 16.462], [8.171, 4.052, 19.092], [3.069, 4.163, 21.172], [6.445, 7.63, 24.852], [8.273, 5.307, 20.686], [4.697, 1.222, 24.42], [7.586, 6.767, 16.125], [8.14, 10.192, 20.583], [5.453, 4.211, 16.96], [2.946, 9.06, 23.317], [9.946, 3.814, 23.337], [9.944, 5.188, 24.806], [2.947, 2.373, 24.857], [2.726, 8.007, 19.342], [6.446, 9.06, 23.317], [1.324, 0.448, 20.724], [1.187, 4.562, 20.649], [6.683, 2.73, 19.448], [6.096, 7.678, 18.98], [4.814, 5.126, 20.673], [4.584, 10.316, 20.71], [8.195, 6.48, 24.432], [4.695, 6.48, 24.431], [10.979, 4.436, 18.761], [9.945, 7.629, 24.852], [6.444, 10.434, 24.784], [1.806, 4.092, 11.948], [2.944, 5.188, 24.806], [6.447, 3.812, 23.338], [1.606, 9.893, 18.874], [2.731, 4.99, 14.474], [8.201, 10.731, 16.76], [1.195, 6.479, 24.43], [6.554, 6.414, 20.511], [4.694, 5.22, 22.852], [1.197, 1.223, 24.42], [9.851, 4.111, 21.299], [1.547, 6.504, 20.005], [11.259, 2.259, 20.279], [1.195, 5.221, 22.851], [6.445, 5.188, 24.806], [8.196, 5.222, 22.851], [2.872, 9.056, 21.12], [1.196, 2.698, 23.042], [9.949, 10.432, 24.785], [2.944, 7.629, 24.85], [8.383, 1.503, 19.801], [4.696, 7.944, 23.035], [1.195, 7.943, 23.034], [9.946, 9.059, 23.317], [1.878, 7.362, 17.557], [3.158, 1.137, 20.815], [2.948, 3.812, 23.337], [9.947, 2.372, 24.859], [8.195, 7.943, 23.034], [8.198, 2.698, 23.043], [5.133, 10.51, 15.973], [10.663, 1.328, 17.768], [10.645, 6.352, 18.27], [6.449, 2.372, 24.859], [2.947, 10.435, 24.786], [6.308, 2.377, 17.484], [9.998, 9.696, 21.063], [4.691, 10.468, 22.832], [7.276, 9.685, 12.332], [6.127, 7.276, 14.606], [4.353, 3.063, 15.46], [5.124, 0.34, 11.341], [7.48, 3.727, 13.4], [4.566, 9.132, 18.958], [3.482, 0.888, 15.074], [9.08, 7.03, 17.315], [2.361, 6.232, 15.916], [8.702, 4.158, 14.77], [9.159, 9.875, 12.521], [9.456, 6.574, 19.914], [6.286, 6.156, 17.648], [6.364, 8.546, 16.844], [8.312, 8.594, 15.107], [5.096, 4.052, 19.0], [5.246, 8.667, 15.307], [7.485, 9.206, 18.975], [9.271, 10.005, 15.552], [2.521, 0.733, 16.712], [9.114, 0.675, 14.219], [9.165, 3.248, 16.164], [9.867, 2.7, 18.846], [6.359, 10.657, 17.64], [4.24, 6.722, 19.605], [0.86, 5.448, 16.366]]}, "run_times": ["melt and quench of 2 cells with the learned potential PET-MAD, 64 runs (170 atoms): 4,254 to 5,451 s each on 4 vCPUs (AMD EPYC).", "r²SCAN relaxation, 128 runs (170 atoms): 150 to 1,060 s each on 16 vCPUs (AMD EPYC, Intel Xeon).", "HSE06 single point, 4 runs (170 atoms): 448 to 1,343 s each on 16 vCPUs (AMD EPYC, Intel Xeon)."]}